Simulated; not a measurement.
{"formula": "Sc5HfN5", "space_group": "C2/m", "property": "electric field gradients and quadrupole couplings", "method": {"name": "r²SCAN", "program": "dft", "known_error": "In our tests on 74 crystals, 83 quadrupole couplings of various elements lay typically 10% from the measured ones, and within 25% four times in five, though small ones can be far off."}, "notes": ["The gradients are for atoms at rest. Vzz is the tensor's principal value of largest size. A coupling is the size of eQVzz/h, for the isotope's tabulated quadrupole moment Q (Stone, IAEA, INDC(NDS)-0833, 2021). A site's number counts its element's sites in the structure's order.", "Spin–orbit coupling is left out, which can move the gradients at and beside Hf. In our tests it moved some heavy elements' by next to nothing, and Bi's in Bi₂Se₃ by over half."], "caution": "Some of these results are doubtful; see the notes after them.", "structure": {"cell": {"a": 10.115, "b": 4.501, "c": 6.381, "beta": 108.59}, "sites": [["Sc", "2a", 0, 0, 0], ["Sc", "4i", 0.3229, 0, 0.1695], ["Sc", "4i", 0.3295, 0, 0.657], ["Hf", "2c", 0, 0, 0.5], ["N", "2d", 0, 0.5, 0.5], ["N", "4i", 0.1642, 0, 0.3331], ["N", "4i", 0.1649, 0, 0.8318]], "relaxed_in": "r²SCAN", "starting_structure": "a calculated one from the Alexandria database"}, "values": {"sites": {"Sc1": {"Vzz_1e21_V_per_m2": 6.06, "asymmetry": 0.02, "Vzz_axis": "along b", "isotope": "45Sc", "quadrupole_coupling_size_MHz": 32.2, "highest_NQR_line_MHz": 6.9}, "Sc2": {"Vzz_1e21_V_per_m2": 2.02, "asymmetry": 0.19, "Vzz_axis": "towards a neighbouring N", "isotope": "45Sc", "quadrupole_coupling_size_MHz": 10.7, "highest_NQR_line_MHz": 2.29}, "Sc3": {"Vzz_1e21_V_per_m2": 2.3, "asymmetry": 0.06, "Vzz_axis": "towards a neighbouring N", "isotope": "45Sc", "quadrupole_coupling_size_MHz": 12.2, "highest_NQR_line_MHz": 2.62}, "Hf": {"Vzz_1e21_V_per_m2": 3.81, "asymmetry": 0.37, "isotope": "177Hf", "quadrupole_coupling_size_MHz": 311, "highest_NQR_line_MHz": 65.6}, "N1": {"Vzz_1e21_V_per_m2": 0.57, "asymmetry": 0.59, "isotope": "14N", "quadrupole_coupling_size_MHz": 0.284, "highest_NQR_line_MHz": 0.255}, "N2": {"Vzz_1e21_V_per_m2": -0.43, "asymmetry": 0.69, "isotope": "14N", "quadrupole_coupling_size_MHz": 0.215, "highest_NQR_line_MHz": 0.198}, "N3": {"Vzz_1e21_V_per_m2": -0.46, "asymmetry": 0.96, "isotope": "14N", "quadrupole_coupling_size_MHz": 0.229, "highest_NQR_line_MHz": 0.227}}}, "ground_state": {"method": "r²SCAN", "program": "dft", "energy_above_hull_meV_per_atom": 28, "magnetic_order": "none"}, "notes_on_the_results": {"notes": ["At Hf, N1, N2 and N3, a coarser mesh of k-points may change the gradient by up to a quarter, or by 0.04 × 10²¹ V/m² where it is small.", "Where the asymmetry is near 1, Vzz's sign and axis say little."]}, "run_times": {"this_property": ["r²SCAN single point with electric field gradients, 2 runs (11 atoms): 8 s (672 k-points) and 16 s (1,470 k-points) on 16 vCPUs (AMD EPYC)."]}}